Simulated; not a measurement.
{"formula": "SrYAgS3", "space_group": "Pnma", "property": "point defect", "of": {"defect": "S vacancy", "site": ["S", "4c", 0.1162, 0.25, 0.8743]}, "method": {"name": "DD-RSH-CAM supercell at one k-point, with the atoms held where r²SCAN left them after a search in PBEsol, and corrected for its size", "program": "VASP 6.6.1, with our DFT code for the band gap and the permittivities, and pydefect 0.10.1 for the correction", "known_error": "Seven anion vacancies' levels were 0.2 eV from measured ones on average."}, "notes": ["The remaining notes are on the crystal's structure and ground state.", "r²SCAN puts Cu's and Ag's filled d levels too high, so such a compound's gap is typically 0.6 to 1.1 eV too narrow, and can close."], "caution": "Some of these results are doubtful; see the notes after them.", "values": {"host_band_gap_eV": 2.9, "stable_charges": [2, 0], "further_charges_may_be_stable": true, "transition_levels": [{"charges": "+2/0", "above_valence_band_eV": 1.07, "below_conduction_band_eV": 1.83}]}, "structure": {"cell": {"a": 13.391, "b": 4.031, "c": 10.454}, "sites": [["Ag", "4c", 0.0021, 0.25, 0.092], ["Sr", "4c", 0.2684, 0.25, 0.5406], ["Y", "4c", 0.4843, 0.25, 0.8312], ["S", "4c", 0.1162, 0.25, 0.8743], ["S", "4c", 0.1434, 0.25, 0.2517], ["S", "4c", 0.3967, 0.25, 0.0663]], "relaxed_in": "r²SCAN", "starting_structure": "a calculated one from the Open Quantum Materials Database"}, "ground_state": {"method": "r²SCAN", "program": "our DFT code", "energy_above_hull_meV_per_atom": 25, "magnetic_order": "none"}, "notes_on_the_results": {"notes": ["Charges from +2 to 0 were calculated, in a supercell of 72 atoms whose images lie 10.5 Å apart. There, at one mean-value k-point, away from Γ, VASP relaxed eight defect structures with PBEsol, and then, with r²SCAN, the best at each charge that the defect held. A relaxation stops, often at its first step in the second functional, once it is predicted to gain under 4 meV more in the first or 8 meV in the second, and that gain is counted. One that runs out of steps may have up to 50 meV left. The size correction (after Kumagai and Oba) uses a static permittivity taken as 12.6 to 18.6 by axis. In our DFT code's perturbation theory with r²SCAN a polar vibration is too near zero in frequency to fix the permittivity, and that vibration is taken as real and very soft. Of three sites it is on the one that is lowest at a charge of +2, by 0.47 and 0.73 eV in PBEsol. Its other charges were started only there, and on another site its levels may differ.", "VASP then ran DD-RSH-CAM on three of the defect's structures and on the perfect cell, with the atoms held. Those are the states that were stable in r²SCAN or might become so, and the hybrid hasn't tested any other charge. The valence-band top is the perfect cell's highest level, moved by r²SCAN's step from its k-point to the true top, and the gap of 2.9 eV is DD-RSH-CAM's by our DFT code. DD-RSH-CAM's share of exact exchange falls from 100% at short range to 18% at long range, which is the inverse of the crystal's electronic permittivity, and is half way between at 0.4 Å.", "As the Fermi level rises through the gap, the defect's charge goes from +2 to 0. (+2/0) lies 1.07 eV above the valence-band top and 1.83 eV below the conduction-band bottom. It takes more than one electron at once, but there the charge +1 lies 0.01 eV higher, so near that a negative U isn't shown. No negative state was found to be stable in the gap.", "Counting from the valence-band top, the study from r²SCAN's energies, in HSE06's gap of 2.4 eV, has (+2/0) at 0.66 eV. That puts (+2/0) 1.72 eV below HSE06's conduction-band bottom.", "At a charge of +2, its 3 nearest Ag (at first 2.59 to 2.74 Å away) move about 0.2 Å outwards, its nearest Y (at first 2.78 Å away) moves about 0.25 Å outwards, and its 2 nearest Sr (at first 3.08 Å away) move about 0.3 Å outwards. At a charge of 0, its 3 nearest Ag (at first 2.59 to 2.74 Å away) move by up to 0.3 Å outwards and 0.7 Å inwards, its nearest Y (at first 2.78 Å away) moves by under 0.05 Å on average, and its 2 nearest Sr (at first 3.08 Å away) move about 0.4 Å outwards.", "No run was made at a negative charge, since the search stops where PBEsol shows no level of the defect's own for more electrons, so such a state isn't ruled out.", "The remaining notes are on the crystal's structure and ground state.", "Another structure of this formula, one from OQMD in space group C2/m, lies 21 meV per atom below the crystal."]}, "run_times": {"this_property": ["Our DFT code, r²SCAN DFPT permittivity and Born charges with their ground state (24 atoms, 32 k-points, further k-points of its own for the field's response): 53 s on 16 vCPUs (AMD EPYC).", "Our DFT code, RPA@r²SCAN dielectric matrix at one q-point with its ground state (24 atoms, 2 k-points, 2,354 empty bands, 100 eV screening cutoff): 90 s on 16 vCPUs (AMD EPYC).", "Our DFT code, DD-RSH-CAM single point (24 atoms, 24 k-points): 2.8 min on 32 vCPUs (Intel Xeon).", "Our DFT code, r²SCAN single point (24 atoms, 20 k-points): 25 s on 4 vCPUs (Intel Xeon).", "Our DFT code, HSE06 single point (24 atoms, 24 k-points): 2.7 min on 32 vCPUs (Intel Xeon).", "Our DFT code, r²SCAN single point with band energies (24 atoms, 63 k-points, bands at 4 k-points): 19 s on 16 vCPUs (Intel Xeon).", "Our DFT code, r²SCAN DFPT Γ-point phonons, permittivity and Born charges with their ground state (24 atoms, 32 k-points, further k-points of its own for the field's response): 3.9 min on 16 vCPUs (Intel Xeon).", "Our DFT code, r²SCAN DFPT Γ-point phonons with their ground state (24 atoms, 108 k-points): 1.7 min on 16 vCPUs (AMD EPYC).", "pydefect, finite-size charge corrections, 10 runs: 2 to 3 s each on 4 vCPUs, summing to 21 s.", "Its runs, timed or not, include those on the perfect crystal, and the semilocal search for the defect's structures."]}}